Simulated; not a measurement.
{"material": "amorphous Si₈₃La₁₇ oxide", "nominal_atomic_percent": {"La": 5.83, "O": 65.69, "Si": 28.47}, "how_its_cells_were_made": "The learned potential PET-MAD-S 1.6 cooled 6 melts of about 102 atoms (starting temperature 3900 to 4300 K) at 85 to 96 K/ps, with its pressure corrected to DFT's, to 45% of their starting temperature, and then to 300 K in a few ps. VASP, in r²SCAN+rVV10 without spin, then relaxed each glass's atoms and volume at 0 K. Springs kept the hot anions from pairing. So fast a quench leaves more disorder than a real glass has, and the composition may really crystallise or unmix.", "cell": "Number 1 of 6. One cell's values scatter about the glass's.", "atoms_in_the_cell": {"La": 6, "O": 65, "Si": 28}, "structure": {"method": "A learned potential's quench, last relaxed in r²SCAN+rVV10 by our DFT code.", "cubic_cell_side_angstrom": 11.306, "positions_angstrom": {"La": [[5.13, 1.99, 7.35], [4.87, 7.83, 10.13], [7.1, 4.91, 7.18], [4.22, 0.13, 10.59], [2.77, 3.37, 2.2], [2.01, 11.27, 4.11]], "O": [[4.56, 5.82, 4.19], [6.38, 1.09, 5.1], [6.88, 2.51, 0.47], [10.01, 7.62, 0.65], [11.03, 0.9, 10.44], [4.17, 5.86, 6.74], [8.76, 0.62, 6.12], [9.98, 0.79, 2.12], [3.56, 5.43, 1.47], [4.33, 8.98, 6.11], [4.71, 3.99, 8.39], [8.4, 10.37, 1.0], [0.23, 5.54, 0.55], [8.64, 9.98, 9.54], [1.12, 0.01, 8.5], [3.86, 9.52, 8.68], [1.82, 2.07, 6.66], [2.04, 9.9, 2.34], [6.65, 6.3, 9.07], [4.84, 10.58, 4.07], [8.58, 1.62, 10.18], [3.5, 6.31, 9.26], [5.84, 8.16, 4.13], [9.09, 7.64, 4.04], [6.09, 1.22, 2.58], [0.11, 7.2, 2.73], [9.54, 7.53, 9.37], [3.72, 9.16, 0.36], [9.69, 5.13, 4.32], [6.2, 10.21, 10.68], [7.16, 5.92, 4.52], [0.05, 8.42, 5.05], [10.58, 3.48, 10.25], [10.17, 2.55, 4.02], [8.71, 6.33, 6.47], [1.32, 8.01, 0.55], [1.76, 10.64, 11.1], [3.09, 11.15, 6.7], [9.14, 3.36, 6.18], [7.61, 8.17, 11.1], [7.41, 2.36, 7.58], [1.6, 3.3, 0.31], [5.46, 3.81, 5.73], [3.28, 1.37, 8.76], [6.01, 6.45, 2.17], [8.39, 5.71, 11.02], [3.85, 1.64, 4.0], [0.48, 10.86, 5.75], [11.14, 9.55, 9.88], [5.45, 3.82, 2.18], [1.05, 1.75, 2.9], [6.83, 9.99, 5.74], [2.16, 4.49, 7.71], [5.92, 1.49, 9.56], [2.85, 4.09, 5.21], [4.25, 1.9, 0.9], [5.72, 5.32, 11.24], [1.77, 8.9, 6.97], [10.27, 9.61, 2.84], [7.29, 3.85, 9.62], [10.06, 1.89, 8.12], [0.33, 4.03, 5.74], [10.61, 3.31, 1.57], [8.18, 10.94, 3.67], [10.37, 9.21, 7.42]], "Si": [[3.25, 9.54, 7.2], [0.14, 3.92, 0.28], [8.73, 6.32, 4.89], [10.56, 8.23, 3.65], [10.08, 2.01, 9.75], [7.01, 5.3, 10.28], [2.21, 0.86, 7.69], [0.61, 10.94, 10.0], [1.75, 3.69, 6.38], [9.89, 9.07, 8.96], [5.12, 5.28, 1.45], [7.13, 2.31, 10.18], [7.63, 11.3, 5.15], [10.2, 3.79, 5.04], [10.8, 2.08, 2.6], [5.91, 6.61, 3.76], [4.28, 4.86, 5.46], [2.2, 9.35, 0.85], [0.3, 9.39, 6.35], [3.62, 5.16, 8.17], [5.47, 9.41, 5.05], [9.17, 10.73, 2.38], [8.92, 7.22, 10.85], [5.68, 2.35, 1.5], [7.72, 9.81, 10.92], [0.15, 7.05, 1.11], [8.85, 1.98, 7.03], [5.24, 0.87, 3.91]]}}, "density": {"method": "The volume that VASP's r²SCAN+rVV10 gave after the learned potential's quench.", "known_error": "It was 4% from the measured density (root mean square) in 45 oxide glasses and dense films.", "g_per_cm3": 3.06}, "thermal_conductivity": {"method": "Calculated by the harmonic theory of Allen and Feldman, in r²SCAN+rVV10 without spin, by our plane-wave PAW DFT code. That relaxed the cell's atoms again at its volume, to 0.003 eV/Å, and found its force constants by perturbation theory, at 500 eV and Γ. They were interpolated to 4×4×4 wavevectors, with the long-ranged forces of the Born charges. A mode's diffusivity sums its couplings to the others by the heat flux, and we gave that sum's delta function a Gaussian's standard deviation of 1.4 meV, which is four spacings of the lower half of the modes. The modes have Bose–Einstein statistics, and the structure is frozen at every temperature. Anharmonicity, the long free paths of sound waves, any electrons' heat and a film's interfaces are left out.", "known_error": "It usually reads low, and it failed its check on films. For about 55 bulk oxide glasses at room temperature, it gave a median 0.8 of the measured value, and 0.65 to 1.1 for eight in ten. About a quarter of those were measured as diffusivities, which we multiplied by our own heat capacities. For 19 oxide and nitride films the median was 0.8 too, but that range was 0.5 to 1.6, and it predicted the changes between one laboratory's films no better than assuming none. In–Zn and In–Ga–Zn oxides read 0.45 to 0.75, and no oxide of Hf or Zr could be checked. Other temperatures are nearly unchecked, and the cold values can be much lower still, as Si₃N₄'s was at 100 K.", "at_300_k_w_per_m_k": 0.731, "along_x_y_and_z_at_300_k_w_per_m_k": [0.661, 0.794, 0.737], "by_temperature_w_per_m_k": {"100 K": 0.372, "150 K": 0.509, "200 K": 0.606, "250 K": 0.677, "300 K": 0.731, "400 K": 0.806, "500 K": 0.854, "600 K": 0.885}}, "dielectric_response": {"method": "Perturbation theory in r²SCAN+rVV10 by our DFT code, on a shifted 2×2×2 mesh, with the ions' part from the harmonic modes at Γ. One soft mode can dominate that part in a cell.", "known_error": "These weren't themselves checked against measurements. In 356 oxide cells both constants were a median 2% above those of a method in VASP, whose static constant erred by about 25% against measured oxides. That one was 1.6 to 1.8 times too high for five of nine films with much La or Zr, and only 0.4 to 0.6 of the four highest measured constants, those of Nb₂O₅, SrTa₂O₆, LaLuO₃ and a bismuth borate.", "electronic_dielectric_constant": 2.5, "static_dielectric_constant": 5.85, "mean_born_charges_e": {"La": 3.75, "O": -1.75, "Si": 3.25}}, "run_times": ["r²SCAN+rVV10 relaxation, perturbation theory with a field and Allen–Feldman sums in our DFT code (99 atoms): 498 s on 16 vCPUs (AMD EPYC)."]}